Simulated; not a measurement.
{"formula": "Cs2AuH", "space_group": "Cmcm", "property": "refractive index and optical absorption", "method": {"name": "r²SCAN+rVV10 by independent particles, moved to HSE06's gap, without excitons, local fields, phonons or spin–orbit coupling", "program": "dft", "known_error": "In our tests on 54 crystals with direct gaps over 1.2 eV, it missed the refractive index measured below the gap by 3% on average, while Abbe numbers were about a quarter too high, and absorption near the edge was often only half the measured."}, "notes": ["If p, d or f levels of Au form a band edge, spin–orbit coupling mixes them, which can brighten a weak or forbidden transition, though not one that parity forbids, and can shrink the spread between polarisations.", "Coordinates of k are in the reciprocal axes of the conventional cell."], "caution": "Some of these results are doubtful; see the notes after them.", "structure": {"cell": {"a": 4.774, "b": 25.404, "c": 4.745}, "sites": [["Cs", "4c", 0, 0.0729, 0.25], ["Cs", "4c", 0, 0.3131, 0.25], ["Au", "4c", 0, 0.4668, 0.25], ["H", "4c", 0, 0.1932, 0.25]], "relaxed_in": "r²SCAN+rVV10", "starting_structure": "a calculated one from the Alexandria database"}, "values": {"refractive_index_at_long_wavelengths": 2.38, "electronic_permittivity": 5.67, "refractive_index_at_589_nm": 2.44, "refractive_index_at_589_nm_by_polarisation": {"along a": 2.22, "along b": 2.6, "along c": 2.56}, "birefringence_at_long_wavelengths": 0.528, "birefringence_at_589_nm": 0.384, "abbe_number": null, "onset_of_direct_absorption_at_1_per_μm_eV": 1.34, "onset_above_band_gap_eV": 0.78, "onset_of_direct_absorption_at_10_per_μm_eV": 1.59, "direct_absorption_at_589_nm_per_μm": 11, "efficiency_of_an_ideal_solar_cell_0.5_μm_thick_by_direct_absorption_percent": 11.0}, "ground_state": {"method": "r²SCAN+rVV10", "program": "dft", "energy_above_hull_meV_per_atom": 27, "magnetic_order": "none"}, "notes_on_the_results": {"notes": ["Every transition is moved up by 0.06 eV, which makes the least direct gap 0.57 eV, as in HSE06. That is also its band gap.", "The transition across r²SCAN+rVV10's least direct gap, at a point near k = (0.51, 0, 0), is weak: its Kane energy 2|p|²/m is 0.10 eV, as a mean over polarisations (0.00 along a, 0.29 along b and 0.00 along c). The first transition at that point whose mean Kane energy is 1 eV or more lies 0.94 eV higher.", "Direct absorption that is under 1 per μm, but can still matter in a thick piece, begins at the least direct gap of 0.57 eV.", "Some polarisation reaches 1 per μm at 1.33 eV, and at 1.43 eV all of them do, a spread of 0.09 eV. By axis, it is first reached at 1.43 eV along a, 1.40 eV along b and 1.33 eV along c.", "Up to 8 eV, the mean ε₂, smoothed by 0.1 eV, has peaks of 3.1 at 1.7 eV, 5.0 at 2.8 eV, 4.8 at 3.7 eV and 3.8 at 5.5 eV.", "Light of 589 nm lies above the direct gap, so the index there is the real part of a complex one, which we haven't tested and which can change fast with the wavelength. The mean index rises by 0.1647 from 656 to 486 nm, for an Abbe number of 8.8, which doesn't count, since the crystal absorbs at or near those wavelengths.", "Sunlight (AM1.5G) offers 64.0 mA/cm² above the band gap of 0.57 eV, of which a film 500 nm thick on a mirror, with no reflection at its front, absorbs 41.3. With only the radiative loss of a perfect absorber with that gap, a film's efficiency would be 11.0%.", "The onsets share the error of HSE06's gap. In our tests on 27 semiconductors to which it gave under 1 eV, HSE06 missed the measured gap by 0.2 eV on average.", "The remaining notes are on the crystal's structure and ground state.", "At its size, the gap in r²SCAN+rVV10 is typically 20 to 40% too narrow, by our tests, and can be under half the real one."]}, "run_times": {"this_property": ["HSE06 single point with band energies (8 atoms, 60 k-points, bands at 4 k-points): 18 s on 16 vCPUs (Intel Xeon).", "r²SCAN+rVV10 single point with independent-particle optics (8 atoms, 120 k-points, 60-point k-mesh for the optics, 88 bands, k·p interpolation between the k-points): 33 s on 4 vCPUs (AMD EPYC).", "r²SCAN+rVV10 single point with independent-particle optics (8 atoms, 120 k-points, 1 k-point for the optics, 15 empty bands): 18 s on 4 vCPUs (AMD EPYC).", "Together these used 8.2 vCPU-minutes."]}}